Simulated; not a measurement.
{"formula": "C7H7N13O7", "space_group": "P-1", "property": "orbital make-up of the electronic states", "method": {"name": "r²SCAN+rVV10, with Löwdin's projections of the states", "program": "our DFT code", "known_error": "In our tests on 61 crystals, our DFT code and VASP agreed within 0.05 eV on a centre and 1 point on a share nine times in ten, but another choice of orbitals often changes a share by 10 to 60% of itself, and typically moves a centre by 0.1 eV, or by 0.3 for an early metal's d and 0.7 for a metal's p."}, "notes": ["Our DFT code projects the states on free atoms' orbitals, made orthogonal by Löwdin's method, and our own script averages over energy, so counts and shares are approximate.", "A shell's centre is the mean energy of the middle 80% of its filled states, over all its element's atoms, and its marks are the means around their 10% and 90% points. Its count includes its share of the bonds, so a formally empty shell has one too.", "Energies are from the valence-band top, and states are counted down to −12 eV. A shell may have gaps between its marks, so its centre is a mean and needn't be a level. Weight in a distant band can pull a mark far out, and the centre too.", "The shares of the highest filled and the lowest empty state are means over any states that are degenerate with them. Those within 0.3 eV can differ, since a flatter band nearby can outweigh that state.", "The rest of the states lies in shells that aren't named, such as most elements' outer s, or in no orbital, as between the atoms.", "The remaining notes are on the crystal's structure and ground state.", "In a crystal of molecules, the gap in r²SCAN+rVV10 was typically 35 to 45% narrower than by G₀W₀ in our tests."], "caution": "Some of these results are doubtful; see the notes after them.", "values": {"filled_shells": {"C 2p": {"electrons_per_atom": 2.2, "centre_eV": -5.78, "lower_mark_eV": -10.3, "upper_mark_eV": -1.3}, "H 1s": {"electrons_per_atom": 0.4, "centre_eV": -8.16, "lower_mark_eV": -11.4, "upper_mark_eV": -5.4}, "O 2p": {"electrons_per_atom": 4.5, "centre_eV": -3.37, "lower_mark_eV": -8.2, "upper_mark_eV": -0.9}, "N 2p": {"electrons_per_atom": 3.0, "centre_eV": -5.38, "lower_mark_eV": -9.7, "upper_mark_eV": -1.2}}, "shares_within_0.3_eV_of_the_valence_band_top_percent": {"N 2p": 66, "C 2p": 18, "O 2p": 15, "the rest": 1}, "shares_within_0.3_eV_of_the_conduction_band_bottom_percent": {"O 2p": 40, "N 2p": 37, "C 2p": 19, "the rest": 3}, "shares_of_the_highest_filled_state_percent": {"N 2p": 71, "C 2p": 15, "O 2p": 13, "the rest": 1}, "shares_of_the_lowest_empty_state_percent": {"O 2p": 39, "N 2p": 38, "C 2p": 20, "the rest": 3}}, "structure": {"cell": {"a": 8.337, "b": 8.748, "c": 9.876, "alpha": 83.43, "beta": 66.9, "gamma": 76.4}, "sites": [["C", "2i", 0.0036, 0.3138, 0.1491], ["C", "2i", 0.1222, 0.5475, 0.6529], ["C", "2i", 0.1742, 0.2692, 0.552], ["C", "2i", 0.2118, 0.4179, 0.5529], ["C", "2i", 0.308, 0.1975, 0.4254], ["C", "2i", 0.3512, 0.0444, 0.3628], ["C", "2i", 0.4499, 0.8634, 0.1974], ["H", "2i", 0.002, 0.1013, 0.2758], ["H", "2i", 0.0636, 0.4373, 0.8698], ["H", "2i", 0.2497, 0.8475, 0.9467], ["H", "2i", 0.3032, 0.6637, 0.9522], ["H", "2i", 0.4147, 0.6837, 0.3624], ["H", "2i", 0.4309, 0.1, 0.1265], ["H", "2i", 0.4749, 0.7131, 0.7364], ["O", "2i", 0.0012, 0.0868, 0.6225], ["O", "2i", 0.0948, 0.6953, 0.2583], ["O", "2i", 0.1391, 0.028, 0.0542], ["O", "2i", 0.2038, 0.1175, 0.8281], ["O", "2i", 0.2964, 0.7539, 0.8868], ["O", "2i", 0.3517, 0.4061, 0.0712], ["O", "2i", 0.4236, 0.4345, 0.8346], ["N", "2i", 0.0219, 0.7789, 0.7297], ["N", "2i", 0.0179, 0.2162, 0.6458], ["N", "2i", 0.0594, 0.5379, 0.8024], ["N", "2i", 0.0735, 0.2876, 0.0039], ["N", "2i", 0.1015, 0.694, 0.6055], ["N", "2i", 0.1395, 0.1392, 0.9619], ["N", "2i", 0.3498, 0.9109, 0.4376], ["N", "2i", 0.3566, 0.4362, 0.4356], ["N", "2i", 0.4105, 0.0205, 0.2149], ["N", "2i", 0.4105, 0.3034, 0.361], ["N", "2i", 0.4103, 0.8, 0.3344], ["N", "2i", 0.419, 0.3517, 0.9461], ["N", "2i", 0.4835, 0.1957, 0.9379]], "relaxed_in": "r²SCAN+rVV10", "starting_structure": "a measured one from the Crystallography Open Database"}, "ground_state": {"method": "r²SCAN+rVV10", "program": "our DFT code", "energy_above_hull_meV_per_atom": 471, "magnetic_order": "none"}, "notes_on_the_results": {"notes": ["What a shell has below the lowest energy that is counted, as in the 2s bands of N, O and F, is left out, so its count can be short. That limit may run through a band here, so the marks and centres of C 2p and H 1s may depend on it."]}, "run_times": {"this_property": ["Our DFT code, r²SCAN+rVV10 single point with density of states (68 atoms, 36 k-points, 336-point k-mesh for the density of states): 6.0 min on 16 vCPUs (Intel Xeon)."]}}